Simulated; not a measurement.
{"material": "amorphous Be₀.₇Y₀.₃O₁.₁₅ on monolayer MoS₂", "family": "amorphous insulators on monolayer channels", "design": {"channel": "MoS2", "host": "Be", "guest": "Y", "share": 0.3, "nitrogen": 0}, "what": "one periodic stack of amorphous Be₀.₇Y₀.₃O₁.₁₅ and monolayer MoS₂, with two interfaces", "formula": "Be46Mo12Y20H8O80S24", "method": "A stack is periodic, with one perfect trigonal prismatic sheet of 12 formula units between the two faces of a film of the insulator. The film was melted and quenched alone by the learned potential PET-MAD, with every mass set to 25 u, and four hydrogens on each face, which extra anions balance (two H₂O in an oxide). Restraints kept it within 21 Å, the anions apart, and each hydrogen on an anion near its face. That potential, with D3's dispersion, laid the sheet on the film and set the stack's height. Then r²SCAN+rVV10 relaxed its atoms for up to about eight steps at Γ, and r²SCAN at one other k-point lined up the sheet and the film's middle by the potentials at their atoms. The insulator's edges are medians over 6 cells of the glass alone, which PET-MAD quenched and r²SCAN relaxed. They are from PBE0 with 1/ε∞ of exact exchange, in one snapshot of PET-MAD's zero-point and 300 K vibrations. The sheet is cut from the 2H crystal, as r²SCAN+rVV10 relaxes that. Its edges are the free sheet's in HSE06, each moved as spin–orbit coupling moves r²SCAN's. The code is our DFT code, but for the crystal, the spin–orbit shifts and the glass's ε∞, which are VASP's.", "check_against_measurements": {"summary": "This method failed its check, against 20 barriers for holes by photoemission on MoS₂ and WS₂ of one or more layers. A change of insulator was 1.31 eV off (root mean square), where 0.5 was allowed and predicting no change gives 1.28. The values were 1.0 eV off, and the worst, one each of TiO₂ and ZnO, 2.5 eV. Three changes of channel on silica were 0.95 eV off, against 0.57. Six conduction edges by internal photoemission were from 0.4 eV too low to 1.4 eV too high. These figures are from before hydrogen was tethered to the anions in the melt. The channel's gap, which the barrier for electrons subtracts, is unchecked, as are the density, the permittivity and the bonds.", "properties": {}}, "caveats": ["The barriers rest on the dipoles of the film's faces, which the potential and the assumed amount of hydrogen set, and the standard errors leave that out. The potential feels no long-range field, and nothing keeps a film unpolarised. So a stack's barriers are for the film's middle, between faces whose own can differ by 2 eV. An insulator that is grown on a sheet may meet it quite differently, and its screening of the sheet's gap isn't included.", "A stack has a gap if r²SCAN gives it over 0.3 eV at its one k-point. The others are averaged in, and the mean is unsound if they are the majority.", "By our own rule, a cell is partly crystallised if its cations' strongest Bragg peak is over half a perfect crystal's. Glassy ones have 0.15 to 0.4 of it, and some lie between.", "The hybrid's gaps of these glasses can miss those of real films by about 2 eV either way. Silica's is 9.9 eV against a measured 8.9 (Afanas'ev and Stesmans, 2000).", "The quick quench leaves defects in some films, such as molecules of water, or silicon with under four anions."], "this_stack": {"electron_barrier_ev": 3.617, "hole_barrier_ev": 1.237, "r2scan_gap_at_one_k_point_ev": 1.817}, "mean_of_all_stacks": {"electron_barrier_ev": 3.649, "hole_barrier_ev": 1.206, "percent_with_a_gap": 100.0}, "partly_crystallised": false, "strongest_bragg_peak_of_the_cations": 0.14, "closest_pair_across_without_hydrogen": {"atoms": "S–Be", "angstrom": 2.84}, "hydrogens_on_no_anion": 0, "oxygens_with_two_or_more_hydrogens": 0, "quench_ps": 15.6, "structure_from_learned_potential": {"lattice_angstrom": [[11.0, 0.0, 0.0], [-5.5, 9.526, 0.0], [0.0, 0.0, 23.964]], "sites_fractional": [["Mo", 0.1474, 0.6659, 0.0582], ["S", 0.816, 0.3318, 0.9949], ["S", 0.8149, 0.3332, 0.1248], ["Mo", 0.317, 0.9985, 0.059], ["S", 0.9802, 0.6643, 0.9933], ["S", 0.9814, 0.665, 0.1237], ["Mo", 0.1491, 0.1665, 0.0597], ["S", 0.8145, 0.8328, 0.9943], ["S", 0.8143, 0.8306, 0.1243], ["Mo", 0.3153, 0.4989, 0.0587], ["S", 0.9812, 0.1655, 0.997], ["S", 0.9821, 0.166, 0.125], ["Mo", 0.4824, 0.8325, 0.0589], ["S", 0.1473, 0.4978, 0.994], ["S", 0.1481, 0.5018, 0.1228], ["Mo", 0.4826, 0.3329, 0.0591], ["S", 0.1484, 0.9972, 0.9958], ["S", 0.1466, 0.9962, 0.1223], ["Mo", 0.6491, 0.6655, 0.0588], ["S", 0.3153, 0.3316, 0.9941], ["S", 0.3166, 0.3328, 0.1241], ["Mo", 0.8142, 0.9978, 0.0603], ["S", 0.4825, 0.6657, 0.9938], ["S", 0.4828, 0.6661, 0.1237], ["Mo", 0.6496, 0.1661, 0.0598], ["S", 0.3159, 0.8324, 0.9935], ["S", 0.3147, 0.8313, 0.1236], ["Mo", 0.8152, 0.4985, 0.059], ["S", 0.4835, 0.1665, 0.9945], ["S", 0.4819, 0.1666, 0.1239], ["Mo", 0.9784, 0.8287, 0.0588], ["S", 0.6488, 0.4988, 0.994], ["S", 0.649, 0.4996, 0.1239], ["Mo", 0.981, 0.3328, 0.0601], ["S", 0.6501, 0.0003, 0.9946], ["S", 0.6475, 0.9986, 0.1249], ["Y", 0.9426, 0.1549, 0.3581], ["Be", 0.4253, 0.7987, 0.6568], ["Be", 0.3209, 0.446, 0.8253], ["Be", 0.8014, 0.5295, 0.5755], ["O", 0.6282, 0.0867, 0.5131], ["Be", 0.0054, 0.2908, 0.8297], ["Be", 0.2047, 0.1786, 0.8368], ["O", 0.6324, 0.3944, 0.5929], ["O", 0.9656, 0.2803, 0.7027], ["O", 0.3403, 0.6374, 0.6563], ["O", 0.7011, 0.2911, 0.8682], ["Be", 0.8925, 0.9314, 0.5127], ["Be", 0.472, 0.0201, 0.7446], ["O", 0.2447, 0.147, 0.3539], ["O", 0.217, 0.6418, 0.5163], ["Be", 0.8473, 0.3937, 0.4907], ["Be", 0.7691, 0.3453, 0.3344], ["O", 0.2595, 0.0795, 0.2411], ["O", 0.2392, 0.4628, 0.2352], ["Y", 0.398, 0.3244, 0.5678], ["O", 0.0343, 0.5506, 0.7211], ["O", 0.4314, 0.1455, 0.5869], ["O", 0.7712, 0.7999, 0.655], ["O", 0.3591, 0.4784, 0.4137], ["Be", 0.7486, 0.4984, 0.7553], ["Y", 0.2586, 0.7616, 0.4301], ["O", 0.0451, 0.559, 0.2517], ["O", 0.3312, 0.3151, 0.819], ["O", 0.8848, 0.3162, 0.3452], ["Be", 0.3073, 0.9465, 0.6841], ["O", 0.061, 0.8135, 0.401], ["O", 0.4604, 0.5602, 0.3119], ["O", 0.7043, 0.7593, 0.2818], ["Be", 0.966, 0.0683, 0.8583], ["O", 0.7271, 0.8701, 0.5357], ["O", 0.3855, 0.9951, 0.4486], ["O", 0.1699, 0.4266, 0.8438], ["O", 0.6204, 0.8719, 0.8371], ["Be", 0.7791, 0.8803, 0.3222], ["Be", 0.2753, 0.9944, 0.7846], ["Be", 0.8226, 0.406, 0.8312], ["Be", 0.5825, 0.5891, 0.782], ["O", 0.8868, 0.1583, 0.8749], ["Be", 0.7406, 0.844, 0.8223], ["O", 0.8197, 0.1126, 0.4414], ["Be", 0.5438, 0.7013, 0.2768], ["O", 0.9368, 0.6883, 0.3071], ["O", 0.1814, 0.8217, 0.7929], ["Be", 0.0639, 0.0636, 0.7617], ["O", 0.1138, 0.1399, 0.8914], ["O", 0.1929, 0.1302, 0.5892], ["Be", 0.9527, 0.8629, 0.4072], ["Be", 0.0404, 0.0935, 0.5681], ["O", 0.148, 0.3957, 0.6167], ["O", 0.4725, 0.8319, 0.4799], ["Be", 0.7311, 0.174, 0.467], ["O", 0.9475, 0.1198, 0.6132], ["Be", 0.0203, 0.2627, 0.6443], ["O", 0.5857, 0.4703, 0.7468], ["O", 0.3355, 0.7203, 0.8284], ["O", 0.6338, 0.1121, 0.7409], ["Y", 0.285, 0.3239, 0.2895], ["O", 0.3849, 0.8672, 0.7058], ["Be", 0.4882, 0.9801, 0.4881], ["Be", 0.4258, 0.4312, 0.4601], ["O", 0.3609, 0.073, 0.7258], ["Y", 0.4032, 0.1835, 0.4135], ["O", 0.9096, 0.5513, 0.623], ["O", 0.9276, 0.3204, 0.5148], ["Y", 0.2596, 0.6358, 0.2979], ["Y", 0.2418, 0.6295, 0.7425], ["O", 0.8439, 0.6441, 0.7162], ["Be", 0.9142, 0.56, 0.2738], ["Be", 0.6843, 0.3904, 0.4131], ["Be", 0.4614, 0.6152, 0.3782], ["Be", 0.2073, 0.4031, 0.4014], ["O", 0.5375, 0.1386, 0.2624], ["Y", 0.6836, 0.5767, 0.3265], ["O", 0.5151, 0.8655, 0.6069], ["O", 0.1333, 0.1596, 0.707], ["Y", 0.6526, 0.5573, 0.6542], ["Be", 0.8092, 0.7846, 0.7189], ["O", 0.7367, 0.308, 0.4482], ["Be", 0.2774, 0.0512, 0.5988], ["O", 0.0342, 0.1774, 0.7971], ["O", 0.5555, 0.403, 0.4407], ["Be", 0.422, 0.1705, 0.2457], ["O", 0.864, 0.8461, 0.4576], ["Be", 0.3165, 0.8443, 0.822], ["Y", 0.4227, 0.6869, 0.5486], ["O", 0.7635, 0.4292, 0.2816], ["Be", 0.1492, 0.2091, 0.473], ["Be", 0.5874, 0.2368, 0.6025], ["Be", 0.7036, 0.2308, 0.6967], ["O", 0.8861, 0.9069, 0.8488], ["O", 0.6238, 0.6774, 0.4009], ["O", 0.2858, 0.8616, 0.321], ["O", 0.4136, 0.4311, 0.6489], ["O", 0.4664, 0.7771, 0.2574], ["O", 0.8237, 0.5403, 0.816], ["Y", 0.9605, 0.7693, 0.8028], ["O", 0.9562, 0.9104, 0.7388], ["Y", 0.0503, 0.506, 0.5721], ["O", 0.4078, 0.7313, 0.3748], ["O", 0.9069, 0.3425, 0.8037], ["O", 0.0469, 0.1569, 0.2761], ["Y", 0.5124, 0.9538, 0.307], ["O", 0.9559, 0.9105, 0.568], ["O", 0.1769, 0.0503, 0.8012], ["Be", 0.9119, 0.552, 0.6875], ["Be", 0.5984, 0.2961, 0.286], ["O", 0.4629, 0.5865, 0.8169], ["O", 0.0907, 0.2801, 0.4338], ["O", 0.9236, 0.9281, 0.3538], ["O", 0.6137, 0.2877, 0.3564], ["O", 0.8653, 0.5255, 0.517], ["Y", 0.6701, 0.0944, 0.8269], ["Be", 0.0891, 0.27, 0.7332], ["Be", 0.9555, 0.2145, 0.4786], ["O", 0.7159, 0.9731, 0.3428], ["O", 0.4294, 0.9997, 0.8134], ["Be", 0.9692, 0.6541, 0.3735], ["O", 0.6793, 0.1933, 0.6345], ["O", 0.153, 0.4133, 0.3432], ["Be", 0.7948, 0.8016, 0.5854], ["O", 0.7116, 0.7367, 0.7739], ["O", 0.0119, 0.1119, 0.5057], ["O", 0.8058, 0.5517, 0.3973], ["Y", 0.3602, 0.2903, 0.7302], ["O", 0.2066, 0.9235, 0.638], ["O", 0.4778, 0.5268, 0.516], ["O", 0.48, 0.327, 0.2656], ["Be", 0.9306, 0.3861, 0.7366], ["O", 0.0769, 0.5906, 0.3751], ["Y", 0.7212, 0.6116, 0.4788], ["Y", 0.716, 0.0422, 0.5885], ["O", 0.7487, 0.6459, 0.5707], ["O", 0.7783, 0.388, 0.7179], ["Y", 0.6682, 0.8778, 0.4367], ["Y", 0.1262, 0.9261, 0.3156], ["Be", 0.0282, 0.4419, 0.3561], ["O", 0.2391, 0.4225, 0.7287], ["Be", 0.282, 0.4693, 0.6599], ["Be", 0.4791, 0.7324, 0.8322], ["O", 0.3038, 0.2592, 0.4789], ["Y", 0.03, 0.9646, 0.6533], ["H", 0.0355, 0.4841, 0.228], ["H", 0.2193, 0.0536, 0.2041], ["H", 0.0137, 0.1711, 0.241], ["H", 0.2917, 0.5016, 0.2015], ["H", 0.126, 0.0798, 0.9172], ["H", 0.8898, 0.1757, 0.9145], ["H", 0.1804, 0.5119, 0.8596], ["H", 0.6402, 0.3166, 0.8869]]}, "structure_after_r2scan": {"lattice_angstrom": [[11.0, 0.0, 0.0], [-5.5, 9.526, 0.0], [0.0, 0.0, 23.964]], "sites_fractional": [["Mo", 0.1066, 0.6225, 0.063], ["S", 0.7736, 0.2876, 0.9984], ["S", 0.7732, 0.2892, 0.1292], ["Mo", 0.2738, 0.955, 0.0636], ["S", 0.9396, 0.6215, 0.9975], ["S", 0.9391, 0.6219, 0.1281], ["Mo", 0.1079, 0.1224, 0.064], ["S", 0.7724, 0.789, 0.9977], ["S", 0.7728, 0.787, 0.1287], ["Mo", 0.2732, 0.4553, 0.0634], ["S", 0.9401, 0.1208, 0.0003], ["S", 0.9401, 0.1218, 0.1293], ["Mo", 0.44, 0.7893, 0.0635], ["S", 0.1061, 0.4548, 0.998], ["S", 0.106, 0.4561, 0.128], ["Mo", 0.4406, 0.2892, 0.0636], ["S", 0.1073, 0.9552, 0.9987], ["S", 0.1048, 0.9525, 0.128], ["Mo", 0.6072, 0.6218, 0.0628], ["S", 0.2744, 0.2896, 0.9988], ["S", 0.2743, 0.2893, 0.129], ["Mo", 0.7724, 0.9541, 0.0641], ["S", 0.4396, 0.6222, 0.998], ["S", 0.4416, 0.6228, 0.1279], ["Mo", 0.6074, 0.1221, 0.0638], ["S", 0.2739, 0.7892, 0.9981], ["S", 0.2731, 0.7885, 0.1291], ["Mo", 0.7732, 0.4548, 0.063], ["S", 0.4407, 0.1222, 0.9983], ["S", 0.4406, 0.1225, 0.1283], ["Mo", 0.9384, 0.7877, 0.0627], ["S", 0.6066, 0.4547, 0.9977], ["S", 0.6077, 0.456, 0.1285], ["Mo", 0.9397, 0.2888, 0.0639], ["S", 0.6072, 0.9557, 0.9984], ["S", 0.6063, 0.9552, 0.1292], ["Y", 0.9514, 0.1682, 0.3552], ["Be", 0.4364, 0.8115, 0.6551], ["Be", 0.3341, 0.4575, 0.8277], ["Be", 0.8065, 0.5364, 0.5751], ["O", 0.6403, 0.0894, 0.5097], ["Be", 0.0206, 0.3051, 0.8306], ["Be", 0.2117, 0.1894, 0.837], ["O", 0.6395, 0.4046, 0.5937], ["O", 0.976, 0.2894, 0.7028], ["O", 0.3518, 0.6496, 0.6553], ["O", 0.7059, 0.3004, 0.8642], ["Be", 0.9042, 0.9407, 0.5118], ["Be", 0.484, 0.033, 0.7432], ["O", 0.2619, 0.1533, 0.3533], ["O", 0.2211, 0.646, 0.5144], ["Be", 0.849, 0.3996, 0.4882], ["Be", 0.7711, 0.3549, 0.3291], ["O", 0.2581, 0.0594, 0.2358], ["O", 0.2497, 0.4681, 0.2372], ["Y", 0.4077, 0.3356, 0.5667], ["O", 0.0464, 0.5617, 0.7192], ["O", 0.4413, 0.1547, 0.5848], ["O", 0.7828, 0.8117, 0.6547], ["O", 0.37, 0.4693, 0.4042], ["Be", 0.7607, 0.5104, 0.7543], ["Y", 0.2661, 0.7673, 0.4291], ["O", 0.0495, 0.5617, 0.2513], ["O", 0.3416, 0.3254, 0.8202], ["O", 0.8882, 0.3268, 0.3405], ["Be", 0.3193, 0.9613, 0.683], ["O", 0.0706, 0.8238, 0.4], ["O", 0.4821, 0.5757, 0.3087], ["O", 0.7204, 0.7772, 0.2787], ["Be", 0.9753, 0.0786, 0.8587], ["O", 0.7387, 0.8799, 0.5342], ["O", 0.3992, 0.0008, 0.4453], ["O", 0.1833, 0.4366, 0.8473], ["O", 0.6311, 0.8829, 0.8364], ["Be", 0.7916, 0.8955, 0.3203], ["Be", 0.2867, 0.0072, 0.7838], ["Be", 0.8338, 0.4169, 0.8295], ["Be", 0.5955, 0.5997, 0.7828], ["O", 0.898, 0.1707, 0.8754], ["Be", 0.7508, 0.8534, 0.8225], ["O", 0.833, 0.1232, 0.4377], ["Be", 0.5596, 0.7166, 0.2742], ["O", 0.9462, 0.6972, 0.3058], ["O", 0.1943, 0.8343, 0.791], ["Be", 0.0762, 0.075, 0.7618], ["O", 0.1223, 0.1445, 0.8933], ["O", 0.2037, 0.1434, 0.5881], ["Be", 0.9643, 0.8757, 0.4063], ["Be", 0.0509, 0.1044, 0.5671], ["O", 0.1566, 0.4074, 0.6161], ["O", 0.4794, 0.8343, 0.4781], ["Be", 0.7459, 0.1848, 0.4659], ["O", 0.9585, 0.1314, 0.6126], ["Be", 0.0311, 0.2739, 0.644], ["O", 0.597, 0.4813, 0.7468], ["O", 0.3458, 0.7303, 0.8276], ["O", 0.6461, 0.1234, 0.739], ["Y", 0.3067, 0.3466, 0.2993], ["O", 0.3979, 0.8822, 0.7038], ["Be", 0.4986, 0.9837, 0.4858], ["Be", 0.4336, 0.4356, 0.4577], ["O", 0.3727, 0.0875, 0.7254], ["Y", 0.4173, 0.1918, 0.4146], ["O", 0.9172, 0.5582, 0.6216], ["O", 0.927, 0.3225, 0.512], ["Y", 0.267, 0.6466, 0.2964], ["Y", 0.254, 0.6446, 0.7403], ["O", 0.8554, 0.655, 0.7153], ["Be", 0.9199, 0.5687, 0.2713], ["Be", 0.6934, 0.4027, 0.4115], ["Be", 0.4728, 0.6225, 0.3754], ["Be", 0.2152, 0.4141, 0.4006], ["O", 0.5397, 0.1453, 0.2614], ["Y", 0.703, 0.5974, 0.3259], ["O", 0.5243, 0.8757, 0.6044], ["O", 0.145, 0.1721, 0.7075], ["Y", 0.6614, 0.5695, 0.6541], ["Be", 0.8213, 0.796, 0.7185], ["O", 0.7405, 0.3124, 0.4447], ["Be", 0.2868, 0.0626, 0.5974], ["O", 0.0489, 0.1893, 0.7988], ["O", 0.5674, 0.4123, 0.4427], ["Be", 0.4166, 0.1668, 0.2436], ["O", 0.8746, 0.8553, 0.4568], ["Be", 0.3286, 0.8556, 0.8204], ["Y", 0.4261, 0.6928, 0.548], ["O", 0.7654, 0.4405, 0.2764], ["Be", 0.1589, 0.2169, 0.4717], ["Be", 0.5964, 0.2471, 0.6017], ["Be", 0.7172, 0.243, 0.695], ["O", 0.8956, 0.9171, 0.8497], ["O", 0.6329, 0.6884, 0.3997], ["O", 0.2945, 0.8662, 0.3194], ["O", 0.4223, 0.4423, 0.648], ["O", 0.4758, 0.7867, 0.2557], ["O", 0.8349, 0.5517, 0.8151], ["Y", 0.9725, 0.7811, 0.8022], ["O", 0.9676, 0.9225, 0.7387], ["Y", 0.0526, 0.5096, 0.5693], ["O", 0.4066, 0.726, 0.3733], ["O", 0.9235, 0.3574, 0.8036], ["O", 0.0759, 0.1734, 0.2747], ["Y", 0.5211, 0.9641, 0.3055], ["O", 0.967, 0.9211, 0.5675], ["O", 0.1874, 0.0607, 0.802], ["Be", 0.9226, 0.5625, 0.6861], ["Be", 0.5972, 0.3067, 0.2815], ["O", 0.4763, 0.5972, 0.8182], ["O", 0.1018, 0.2915, 0.4334], ["O", 0.9347, 0.9421, 0.3528], ["O", 0.6186, 0.3076, 0.3527], ["O", 0.866, 0.5291, 0.5159], ["Y", 0.6819, 0.1046, 0.8245], ["Be", 0.1017, 0.2832, 0.733], ["Be", 0.9654, 0.2226, 0.4764], ["O", 0.725, 0.9853, 0.3402], ["O", 0.4425, 0.011, 0.812], ["Be", 0.9788, 0.6645, 0.3732], ["O", 0.6918, 0.2053, 0.6325], ["O", 0.1559, 0.4228, 0.3433], ["Be", 0.8063, 0.8119, 0.585], ["O", 0.7235, 0.7476, 0.7737], ["O", 0.0209, 0.1209, 0.5046], ["O", 0.8157, 0.5644, 0.3972], ["Y", 0.3718, 0.3044, 0.7305], ["O", 0.2164, 0.937, 0.6378], ["O", 0.4799, 0.5355, 0.5124], ["O", 0.4722, 0.3247, 0.2585], ["Be", 0.9438, 0.3985, 0.736], ["O", 0.0824, 0.5995, 0.3745], ["Y", 0.728, 0.6221, 0.4788], ["Y", 0.7266, 0.0512, 0.587], ["O", 0.7558, 0.6552, 0.5704], ["O", 0.7908, 0.3988, 0.7177], ["Y", 0.6812, 0.8895, 0.4374], ["Y", 0.1376, 0.9344, 0.3152], ["Be", 0.0318, 0.4524, 0.3539], ["O", 0.2497, 0.4355, 0.7283], ["Be", 0.2922, 0.4807, 0.6592], ["Be", 0.4899, 0.7429, 0.8315], ["O", 0.3133, 0.2666, 0.4779], ["Y", 0.04, 0.9791, 0.653], ["H", 0.0379, 0.4836, 0.2292], ["H", 0.2031, 0.1, 0.2223], ["H", 0.0546, 0.2154, 0.2435], ["H", 0.3192, 0.5107, 0.2082], ["H", 0.1291, 0.0725, 0.9136], ["H", 0.9004, 0.1864, 0.915], ["H", 0.1936, 0.526, 0.8582], ["H", 0.6357, 0.3251, 0.873]]}, "definitions": "The barrier for holes is the channel's valence edge less the insulator's, and that for electrons is the insulator's conduction edge less the channel's. By our own rule, the glass's valence edge passes over one filled level for every 20 anions, which in oxides usually puts it 0.2 to 0.7 eV under the highest, and with nitrogen can put it further. Its conduction edge passes over up to as many empty levels that are spread over fewer than ten atoms.", "run_times": ["r²SCAN and HSE06 on the channel in our DFT code, 2 runs (3 to 12 atoms): 8 to 30 s each on 16 vCPUs (AMD EPYC, Intel Xeon).", "melt, quench and vibrations of the glass with PET-MAD, 6 runs (129 atoms): 2,192 to 3,341 s each on 4 vCPUs (AMD EPYC).", "r²SCAN relaxation of the glass in our DFT code, 6 runs (129 atoms): 73 to 225 s each on 16 vCPUs (AMD EPYC, Intel Xeon).", "levels of the glass in our DFT code, once with HSE06 and twice with dielectric-dependent PBE0, 6 runs (129 atoms): 179 to 435 s each on 16 vCPUs (AMD EPYC, Intel Xeon).", "melt and quench of the film with PET-MAD, 16 runs (154 atoms): 1,978 to 3,199 s each on 4 vCPUs (AMD EPYC).", "relaxation of the sheet on the film with PET-MAD and D3, 16 runs (190 atoms): 588 to 1,323 s each on 4 vCPUs (AMD EPYC).", "r²SCAN+rVV10 relaxation of the stack in our DFT code, 16 runs (190 atoms): 67 to 285 s each on 16 vCPUs (AMD EPYC)."]}